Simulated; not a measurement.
{"formula": "CaV2(PO4)2", "space_group": "C2/c", "property": "effective masses", "method": {"name": "r²SCAN+U without spin–orbit coupling or phonons, as the bare bands' conductivity masses, averaged over each edge's carriers at 300 K", "program": "The DFT code and BoltzTraP2 26.3.1"}, "notes": ["A carrier's mass is the harmonic mean over directions.", "The distance to the next band is the least at one k-point, among the states within 0.1 eV of the edge.", "A density-of-states mass is that of one band with both spins which would hold as many carriers.", "The moments are held in their order, which a real crystal may have lost at 300 K. Another order, even of nearly the same energy, can halve or double a heavy mass.", "Values are capped at 50 mₑ. A heavier mass is only rough, and the interpolation's noise can make it far too light.", "These masses can depend strongly on the U, and with the same U two codes differed by a quarter in one of our tests. Real carriers in such a crystal may hop as small polarons, which are left out.", "Coordinates of k are in the reciprocal axes of the conventional cell.", "The remaining notes are on the crystal's structure and ground state.", "In our tests on oxides, the gap in r²SCAN with a U missed measured ones by 0.5 eV on average, and was about as often too wide as too narrow.", "r²SCAN+U can choose the wrong magnetic order, or give one to a crystal that really has none."], "caution": "Some of these results are doubtful; see the notes after them.", "structure": {"cell": {"a": 16.74, "b": 4.966, "c": 17.178, "beta": 116.58}, "sites": [["Ca", "8f", 0.1544, 0.1565, 0.1497], ["V", "4c", 0.25, 0.25, 0], ["V", "4e", 0, 0.1909, 0.25], ["V", "8f", 0.0959, 0.2241, 0.4592], ["P", "8f", 0.0109, 0.2836, 0.6139], ["P", "8f", 0.2234, 0.2208, 0.3678], ["O", "8f", 0.0234, 0.4134, 0.1401], ["O", "8f", 0.0485, 0.1004, 0.6934], ["O", "8f", 0.0646, 0.2199, 0.5633], ["O", "8f", 0.0903, 0.2341, 0.946], ["O", "8f", 0.1269, 0.2364, 0.355], ["O", "8f", 0.2198, 0.0893, 0.5547], ["O", "8f", 0.2321, 0.3189, 0.2883], ["O", "8f", 0.2393, 0.4356, 0.1053]], "relaxed_in": "r²SCAN+U (U = 1 eV on V)", "starting_structure": "a calculated one from the Materials Project"}, "values": {"electron_mass_mₑ": 1.4, "electron_masses_by_direction_mₑ": {"along b": 0.59, "at 10° from a": 3.6, "at 10° from the normal to the ab plane": 8.0}, "electron_density_of_states_mass_mₑ": 1.2, "effective_density_of_conduction_states_at_300_K_per_cm3": 3.4e+19, "conduction_bottom_at": "Γ", "distance_to_the_next_conduction_band_of_its_spin_eV": 0.0, "distance_to_the_conduction_bottom_of_the_other_spin_eV": 0.51, "hole_mass_mₑ": "over 50", "hole_masses_by_direction_mₑ": {"at 2° from [101]": "over 50", "along b": "over 50", "at 3° from [10−1]": "over 50"}, "hole_density_of_states_mass_mₑ": 20, "effective_density_of_valence_states_at_300_K_per_cm3": 2.2e+21, "valence_top_at": "zone-boundary point k = (1, 0, 0)", "distance_to_the_next_valence_band_of_its_spin_eV": 0.0, "distance_to_the_valence_top_of_the_other_spin_eV": 0.35}, "ground_state": {"method": "r²SCAN+U", "program": "dft", "energy_above_hull_meV_per_atom": 36, "magnetic_order": "ferrimagnetic"}, "notes_on_the_results": {"notes": ["Holes, whose edge lies at the zone-boundary point k = (1, 0, 0): 410 mₑ at 2° from [101], 2500 along b and 4400 at 3° from [10−1], with a harmonic mean of 980. Their density-of-states mass, that of one band with both spins which would hold as many carriers as all their valleys do, is 19.9 mₑ. At the edge's own wavevector, the next band of its spin lies 0.01 eV lower. Among the states within 0.1 eV of the edge, that vertical distance falls to zero. The other spin's edge lies about 0.35 eV lower.", "A check of the slopes at some points suggests that the interpolation makes the holes about 8% too heavy.", "The remaining notes are on the crystal's structure and ground state.", "Its opposed V moments are equal, as in an antiferromagnet, and it counts as ferrimagnetic only because no symmetry relates their sites."], "on_the_method": {"known_error": "We have no test on magnets or on bands as narrow as its holes', whose masses depend strongly on the functional and the U, and whose real carriers often hop as small polarons."}}, "run_times": {"this_property": ["r²SCAN+U single point with band energies, 5 runs (52 atoms, 100 k-points, spin-polarised): from 75 s (bands at 36 k-points) to 11 min (bands at 320 k-points) on 16 vCPUs, summing to 28 min.", "BoltzTraP2, band interpolation and Boltzmann transport (52 atoms, 16 bands, 226 irreducible k-points): 5 s on 4 vCPUs (AMD EPYC).", "Together these used 7.6 vCPU-hours."]}}